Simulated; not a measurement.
{"formula": "SrAg3Zn", "space_group": "P6_3/mmc", "property": "relaxed structure and formation energy", "method": {"name": "r²SCAN", "program": "dft", "known_error": "On alloys and other crystals with few anions or none in our tests, it missed measured formation enthalpies by 0.05 eV per atom and volumes by 1.5% on average. Its competing phases and elements may have used any of our builds. Put on one zero, their energies agreed within 0.13 meV per atom in nine of ten, but about one magnetic run in fifty ended in another state."}, "notes": ["A learned potential took the relaxation's first steps, and DFT finished it. No distortion of lower symmetry was looked for, except any that an order of spins or orbitals brings, so the crystal may be unstable against one.", "The hull is built from a list of measured and predicted phases of these elements, in the same method. Most of those were relaxed by a learned potential and then loosely by DFT, which in a few left the potential's cell as it was.", "In our tests the cohesive energies of 22 transition metals missed by 0.4 eV per atom on average, and a compound carries its elements' errors in proportion.", "The states at the Fermi level are averaged over about 0.1 eV.", "The formation energy is relative to fcc Sr (ferromagnetic in r²SCAN, unlike the real metal; the moments lower that metal by about 8 meV per Sr atom), fcc Ag and hcp Zn.", "Our list of phases has no other structure of this formula, so none was compared."], "values": {"formation_energy_eV_per_atom": -0.144, "energy_above_hull_meV_per_atom": 84, "cohesive_energy_eV_per_atom": 2.52, "band_gap_eV": 0.0, "states_at_fermi_level_per_eV_per_atom": 0.38, "unenhanced_sommerfeld_coefficient_mJ_per_K2_per_mol_of_atoms": 0.9, "density_g_per_cm3": 7.19, "volume_Å3_per_atom": 22.03, "magnetic_order": "none", "dimensions_of_bonding": 3, "is_polar": false, "nearest_neighbours_Å": {"Ag–Zn": 2.64, "Sr–Ag": 3.31}, "neighbours": {"Sr": "12 Ag (6 at 3.31 and 6 at 3.34 Å) [anticuboctahedron]", "Ag": "2 Zn at 2.64 Å, 2 Ag at 2.81 Å and 4 Sr (2 at 3.31 and 2 at 3.34 Å)", "Zn": "6 Ag at 2.64 Å and 2 Zn at 2.88 Å"}, "lowest_mixture_of_other_formulas": [{"formula": "Sr2Ag6Zn3", "space_group": "R-3c", "share_of_atoms": 0.733, "formation_energy_eV_per_atom": -0.226, "structure_is_by_analogy": true}, {"formula": "SrAg5", "space_group": "P6/mmm", "share_of_atoms": 0.133, "formation_energy_eV_per_atom": -0.181, "structure_is_from": "the Materials Project"}, {"formula": "SrAg2", "space_group": "Imma", "share_of_atoms": 0.133, "formation_energy_eV_per_atom": -0.287, "structure_is_from": "the Materials Project"}], "energy_above_that_mixture_meV_per_atom": 84}, "structure": {"cell": {"a": 6.647, "c": 5.757}, "sites": [["Sr", "2c", "1/3", "2/3", 0.25], ["Ag", "6h", 0.8077, 0.6154, 0.25], ["Zn", "2a", 0, 0, 0]], "relaxed_in": "r²SCAN", "before_relaxation": {"source": "a calculated one from the Alexandria database", "space_group": "P6_3/mmc", "cell": {"a": 6.772, "c": 5.727}, "sites": [["Sr", "2c", "1/3", "2/3", 0.25], ["Ag", "6h", 0.8072, 0.6144, 0.25], ["Zn", "2a", 0, 0, 0]]}}, "notes_on_the_results": {"notes": ["No lower state came from starting with parallel spins."]}, "run_times": {"relaxation_and_ground_state": ["The learned potential PET-MAD, first guess at the structure, which DFT may not use (10 atoms): 18 s on 4 vCPUs (AMD EPYC).", "r²SCAN single point, 5 runs (10 atoms): from 9 s (189 k-points, light settings) to 22 s (576 k-points) on 4 vCPUs (Intel Xeon), summing to 75 s.", "r²SCAN relaxation, 2 runs (10 atoms, 5 steps): 14 s (252 k-points) and 18 s (576 k-points) on 16 vCPUs (Intel Xeon).", "r²SCAN single point with band energies (10 atoms, 252 k-points, bands at 106 k-points): 11 s on 16 vCPUs (AMD EPYC).", "Together these used 18 vCPU-minutes."]}}